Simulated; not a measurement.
{"formula": "C6H20CuN4O6", "space_group": "P-1", "property": "electric field gradients and quadrupole couplings", "method": {"name": "r²SCAN+rVV10", "program": "dft", "known_error": "In our tests on 74 crystals, none a known magnet or with a U, 83 quadrupole couplings lay typically 10% from the measured ones, but small ones can be far off, and in four salts with nearly degenerate d orbitals Fe's Mössbauer splittings were mostly 1.6 to 3 times too large."}, "notes": ["The gradients are for atoms at rest. Vzz is the tensor's principal value of largest size. A coupling is the size of eQVzz/h, for the isotope's tabulated quadrupole moment Q (Stone, IAEA, INDC(NDS)-0833, 2021). A site's number counts its element's sites in the structure's order.", "The gradients are those of the magnetic state, whose order, uneven filling of the orbitals or slight distortion can give a site a gradient or an asymmetry that the structure's symmetry forbids. Where it makes a site's atoms differ, the largest is given. An NQR line leaves out the hyperfine field of that order, which would split it.", "Our tests had no ²H, and no ¹⁴N in a molecule. Where water or a CH₃, NH₃ or NH₄ group turns, a measured coupling is an average, and can be far smaller.", "The remaining notes are on the crystal's structure and ground state.", "Without a U, the gap in r²SCAN+rVV10 of a compound with moments on an open d shell can be several times too narrow.", "r²SCAN+rVV10 can choose the wrong magnetic order, or give one to a crystal that really has none."], "caution": "Some of these results are doubtful; see the notes after them.", "structure": {"cell": {"a": 6.324, "b": 6.547, "c": 7.912, "alpha": 90.66, "beta": 107.45, "gamma": 108.13}, "sites": [["N", "2i", 0.1542, 0.3211, 0.0511], ["N", "2i", 0.2665, 0.9877, 0.2152], ["H", "2i", 0.0617, 0.3774, 0.1154], ["H", "2i", 0.1515, 0.3953, 0.9374], ["H", "2i", 0.1826, 0.8652, 0.7364], ["H", "2i", 0.176, 0.0957, 0.7082], ["H", "2i", 0.1976, 0.8835, 0.295], ["H", "2i", 0.2731, 0.2343, 0.389], ["H", "2i", 0.3893, 0.94, 0.1812], ["H", "2i", 0.4749, 0.5331, 0.2353], ["H", "2i", 0.4432, 0.7735, 0.5967], ["H", "2i", 0.5014, 0.3348, 0.0964], ["Cu", "1a", 0, 0, 0], ["C", "2i", 0.0264, 0.441, 0.5853], ["C", "2i", 0.3818, 0.208, 0.312], ["C", "2i", 0.3946, 0.3649, 0.173], ["O", "2i", -0.0087, 0.754, 0.4376], ["O", "2i", 0.0821, 0.5518, 0.7325], ["O", "2i", 0.2531, 0.0141, 0.7943]], "relaxed_in": "r²SCAN+rVV10", "starting_structure": "a measured one from the Crystallography Open Database"}, "values": {"sites": {"N1": {"Vzz_1e21_V_per_m2": -5.53, "asymmetry": 0.55, "isotope": "14N", "quadrupole_coupling_size_MHz": 2.73, "highest_NQR_line_MHz": 2.43}, "N2": {"Vzz_1e21_V_per_m2": -5.76, "asymmetry": 0.49, "isotope": "14N", "quadrupole_coupling_size_MHz": 2.85, "highest_NQR_line_MHz": 2.48}, "H1": {"Vzz_1e21_V_per_m2": 3.09, "asymmetry": 0.11, "isotope": "2H", "quadrupole_coupling_size_MHz": 0.213, "highest_NQR_line_MHz": 0.166}, "H2": {"Vzz_1e21_V_per_m2": 2.98, "asymmetry": 0.11, "isotope": "2H", "quadrupole_coupling_size_MHz": 0.206, "highest_NQR_line_MHz": 0.16}, "H3": {"Vzz_1e21_V_per_m2": 3.62, "asymmetry": 0.08, "isotope": "2H", "quadrupole_coupling_size_MHz": 0.25, "highest_NQR_line_MHz": 0.193}, "H4": {"Vzz_1e21_V_per_m2": 3.53, "asymmetry": 0.11, "isotope": "2H", "quadrupole_coupling_size_MHz": 0.244, "highest_NQR_line_MHz": 0.19}, "H5": {"Vzz_1e21_V_per_m2": 3.21, "asymmetry": 0.1, "isotope": "2H", "quadrupole_coupling_size_MHz": 0.222, "highest_NQR_line_MHz": 0.172}, "H6": {"Vzz_1e21_V_per_m2": 2.59, "asymmetry": 0.05, "isotope": "2H", "quadrupole_coupling_size_MHz": 0.179, "highest_NQR_line_MHz": 0.136}, "H7": {"Vzz_1e21_V_per_m2": 3.18, "asymmetry": 0.11, "isotope": "2H", "quadrupole_coupling_size_MHz": 0.22, "highest_NQR_line_MHz": 0.171}, "H8": {"Vzz_1e21_V_per_m2": 2.67, "asymmetry": 0.05, "isotope": "2H", "quadrupole_coupling_size_MHz": 0.185, "highest_NQR_line_MHz": 0.141}, "H9": {"Vzz_1e21_V_per_m2": 2.7, "asymmetry": 0.05, "isotope": "2H", "quadrupole_coupling_size_MHz": 0.187, "highest_NQR_line_MHz": 0.142}, "H10": {"Vzz_1e21_V_per_m2": 2.72, "asymmetry": 0.03, "isotope": "2H", "quadrupole_coupling_size_MHz": 0.188, "highest_NQR_line_MHz": 0.142}, "Cu": {"Vzz_1e21_V_per_m2": -7.56, "asymmetry": 0.19, "Vzz_axis": "at 89° to its shortest bond (to N)", "isotope": "63Cu", "quadrupole_coupling_size_MHz": 40.2, "highest_NQR_line_MHz": 20.2}, "C1": {"Vzz_1e21_V_per_m2": 3.78, "asymmetry": 0.25}, "C2": {"Vzz_1e21_V_per_m2": 2.77, "asymmetry": 0.3}, "C3": {"Vzz_1e21_V_per_m2": 2.64, "asymmetry": 0.24}, "O1": {"Vzz_1e21_V_per_m2": -13.7, "asymmetry": 0.31, "isotope": "17O", "quadrupole_coupling_size_MHz": 8.5, "highest_NQR_line_MHz": 2.5}, "O2": {"Vzz_1e21_V_per_m2": -12.9, "asymmetry": 0.45, "isotope": "17O", "quadrupole_coupling_size_MHz": 8.01, "highest_NQR_line_MHz": 2.32}, "O3": {"Vzz_1e21_V_per_m2": -12.5, "asymmetry": 0.92, "isotope": "17O", "quadrupole_coupling_size_MHz": 7.72, "highest_NQR_line_MHz": 2.07}}}, "ground_state": {"method": "r²SCAN+rVV10", "program": "dft", "energy_above_hull_meV_per_atom": 100, "magnetic_order": "ferromagnetic", "kind_of_order_is_decided_in_this_method": false}, "notes_on_the_results": {"notes": ["By Löwdin's projections, Cu's d orbitals hold 9.37 electrons, and dxy + dx²−y² − (dxz + dyz)/2 − dz² is −0.56, with z along the axis of Vzz. These counts move charge from anions to cations, so they compare only between sites with like neighbours, and to about 0.03 electron. A positive imbalance makes Vzz more positive, but uneven p orbitals, which aren't counted, often outweigh it.", "Where the asymmetry is near 1, Vzz's sign and axis say little.", "The remaining notes are on the crystal's structure and ground state.", "Its volume ends 5% smaller than in the measured structure from which it began. The calculation leaves out thermal and zero-point expansion.", "The magnetic order is undecided, since the lowest states are too close to rank with confidence."]}, "run_times": {"this_property": ["r²SCAN+rVV10 single point with electric field gradients (37 atoms, 144 k-points, spin-polarised): 29 s on 16 vCPUs (AMD EPYC).", "r²SCAN+rVV10 single point (37 atoms, 144 k-points, spin-polarised): 33 s on 16 vCPUs (AMD EPYC).", "Together these used 17 vCPU-minutes."]}}